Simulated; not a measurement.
{"formula": "TiS5", "space_group": "Cmcm", "property": "lattice thermal conductivity", "of": {"temperature_K": 600}, "method": {"name": "the phonons' Boltzmann equation by relaxation times, with three-phonon and isotope scattering but none by electrons, and wave-like tunnelling between branches, on forces from r²SCAN+rVV10", "program": "The DFT code and phono3py 4.13, with our own scripts for the force constants", "known_error": "In our tests near 300 K, some in PBEsol, crystals that were too anharmonic for this method or had imaginary modes came out at 0.3 to 4 times the measured value."}, "notes": ["An element's sites are numbered in the order in which the structure lists them.", "The supercells' electrons are smeared by 0.2 eV, which weakens any anomaly that comes from the Fermi surface."], "caution": "Some of these results are doubtful; see the notes after them.", "structure": {"cell": {"a": 3.345, "b": 12.825, "c": 11.354}, "sites": [["Ti", "4c", 0, 0.1802, 0.25], ["S", "4c", 0, 0.8197, 0.25], ["S", "8f", 0, 0.2794, 0.0581], ["S", "8f", 0, 0.436, 0.6595]], "relaxed_in": "r²SCAN+rVV10", "starting_structure": "a calculated one from the Open Quantum Materials Database"}, "values": {"conductivity_W_per_m_K": null}, "ground_state": {"method": "r²SCAN+rVV10", "program": "dft", "energy_above_hull_meV_per_atom": 103, "magnetic_order": "none"}, "notes_on_the_results": {"notes": ["The conductivity isn't settled, since the fitted force constants give imaginary phonons, among them one of 177i cm⁻¹ at Γ, moving the atoms mostly along a, with 100% of its kinetic energy on S (100% on S2). That may be the fit's error or a real instability.", "With the imaginary modes simply left out, phono3py gives 1.2 W/(m K) at 600 K, as a mean over directions, with principal values from 0.43 to 2.1. That is by relaxation times and tunnelling, and without four-phonon scattering. It may be far off, and counts as no value. In our test in DFT, five real crystals with modes of up to 110i cm⁻¹ came out at 0.3 to 1.9 times their measured conductivities.", "In r²SCAN+rVV10 the crystal has no gap, or one of under 0.1 eV. Heat that electrons carry, which is most of a good metal's, is left out, and so is their scattering of phonons. In our test, InAs, InSb and black phosphorus, whose calculated gaps are under 0.1 eV, came within 13% of their measured conductivities. Cu, TiC and θ-TaN came within 15% of the lattice's part in published calculations that have that scattering, but W was 4 times as high. Al was about 2 to 3.5 times as high as published even without it. TiN, HfN, TaC and NbC, which were checked for their high values, were 4 to 9 times as high as published lattice parts.", "Its harmonic spectrum, by frozen waves, leaves it unsettled whether any mode is imaginary. The lowest came out at 179i cm⁻¹ at Γ. This metal's bands cross so steeply that the k-mesh of its ground state shows a gap. In our test on such a metal, KMo₃Se₃, a strongly imaginary mode vanished with three times the k-points along its chains.", "The remaining notes are on the crystal's structure and ground state.", "The ground state's bands, in r²SCAN+rVV10, touch or overlap only slightly, and that functional can close a real gap."]}, "run_times": {"this_property": ["Drawing of randomly displaced supercells: 2 s on 4 vCPUs (AMD EPYC).", "r²SCAN+rVV10 single point, 122 runs: from 13 s (36 atoms, 24 k-points) to 83 s (60 atoms, 45 k-points) on 16 vCPUs (AMD EPYC), summing to 52 min.", "phono3py, harmonic phonons, after a fit of force constants to given forces (12 atoms, 750 q-points): 43 s on 16 vCPUs (Intel Xeon).", "phono3py, phonon Boltzmann transport by relaxation times with three-phonon scattering, after a fit of force constants to given forces (12 atoms, 750 q-points): 2.6 min on 16 vCPUs (Intel Xeon).", "Together these used 15 vCPU-hours."]}}